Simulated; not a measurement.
{"formula": "Au2InAl3", "space_group": "P-4m2", "property": "Mössbauer parameters", "of": {"nucleus": "197Au"}, "method": {"name": "r²SCAN", "program": "dft", "known_error": "Those of linear gold(I) were 11 to 38% too small, and those of square-planar gold(III) up to 1.9 mm/s off, most of all where the measured one is near zero."}, "notes": ["Spin–orbit coupling is left out, which can move the gradients at and beside Au and In. In our tests it moved some heavy elements' by next to nothing, and Bi's in Bi₂Se₃ by over half.", "Where the asymmetry is near 1, the signs and Vzz's axis say little.", "The line was fitted to shifts from −1.47 to +2.45 mm/s, so one outside that range may be further off."], "values": {"sites": {"Au": {"isomer_shift_mm_per_s": null, "quadrupole_splitting_mm_per_s": 0.25, "Vzz_1e21_V_per_m2": 2.05, "asymmetry": 0.92, "Vzz_axis": "at right angles to c"}}}, "structure": {"cell": {"a": 4.343, "c": 6.176}, "sites": [["Au", "2g", 0, 0.5, 0.2701], ["In", "1a", 0, 0, 0], ["Al", "1b", 0.5, 0.5, 0], ["Al", "1c", 0.5, 0.5, 0.5], ["Al", "1d", 0, 0, 0.5]], "relaxed_in": "r²SCAN", "starting_structure": "a calculated one from the Open Quantum Materials Database"}, "ground_state": {"method": "r²SCAN", "program": "dft", "energy_above_hull_meV_per_atom": 49, "magnetic_order": "none"}, "notes_on_the_results": {"notes": ["The parameters are for atoms at rest. Velocities are for the γ ray of 77.3 keV. The splitting has the sign of eQVzz, for the ground level's tabulated quadrupole moment Q of +547 mb (Stone, IAEA, INDC(NDS)-0833, 2021).", "At Au the isomer shift comes out as +5.18 mm/s.", "At Au, a coarser mesh of k-points changes the quadrupole splitting by 0.04 mm/s.", "By Löwdin's projections in the DFT code, Au's d orbitals hold 9.52 electrons, and dxy + dx²−y² − (dxz + dyz)/2 − dz² is 0.00, with z along the axis of Vzz. These counts move charge from anions to cations, so they compare only between sites with like neighbours, and to about 0.03 electron. A positive imbalance makes Vzz more positive, but uneven p orbitals, which aren't counted, often outweigh it.", "The isomer shift is against a source in Pt, from the density at the nucleus by a straight line that is fitted to the measured shifts of 12 sites. It misses those by nearly a fifth of their range, so the shift isn't given as a value."]}, "run_times": {"this_property": ["r²SCAN single point with electric field gradients (6 atoms, 3,388 k-points): 45 s on 4 vCPUs (Intel Xeon).", "r²SCAN single point with electric field gradients on a coarser k-mesh as a check (6 atoms, 1,694 k-points): 64 s on 4 vCPUs (Intel Xeon).", "r²SCAN single point (6 atoms, 720 k-points): 13 s on 4 vCPUs (AMD EPYC).", "Together these used 8.1 vCPU-minutes."]}}